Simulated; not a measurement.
{"formula": "TiCu2P2", "space_group": "P-3m1", "property": "relaxed structure and formation energy", "method": {"name": "r²SCAN", "program": "dft", "known_error": "On compounds other than oxides and halides in our tests, it missed measured formation enthalpies by 0.06 eV per atom and volumes by 1.6% on average. Its competing phases and elements may have used one too. Put on one zero, their energies agreed within 0.13 meV per atom in nine of ten, but about one magnetic run in fifty ended in another state."}, "notes": ["A learned potential took the relaxation's first steps, and DFT finished it. No distortion of lower symmetry was looked for, except any that an order of spins or orbitals brings, so the crystal may be unstable against one.", "The hull is built from a list of measured and predicted phases of these elements, in the same method. Most of those were relaxed by a learned potential and then loosely by DFT, which in a few left the potential's cell as it was.", "In our tests the cohesive energies of 22 transition metals missed by 0.4 eV per atom on average, and a compound carries its elements' errors in proportion.", "The states at the Fermi level are averaged over about 0.1 eV.", "The formation energy is relative to ω-Ti (lower in r²SCAN than its usual form), fcc Cu and black P (measured enthalpies usually start from red P or else from white P, which lies higher).", "Our list of phases has no other structure of this formula, so none was compared."], "structure": {"cell": {"a": 3.703, "c": 6}, "sites": [["Ti", "1a", 0, 0, 0], ["Cu", "2d", "1/3", "2/3", 0.3656], ["P", "2d", "1/3", "2/3", 0.7627]], "relaxed_in": "r²SCAN", "before_relaxation": {"source": "a calculated one, made by putting other elements into a structure from the Materials Project or the Crystallography Open Database and relaxing it with the learned potential PET-OMat", "space_group": "P-3m1", "cell": {"a": 3.734, "c": 5.997}, "sites": [["Ti", "1a", 0, 0, 0], ["Cu", "2d", "1/3", "2/3", 0.363], ["P", "2d", "1/3", "2/3", 0.7643]]}}, "values": {"formation_energy_eV_per_atom": -0.604, "energy_above_hull_meV_per_atom": 0, "cohesive_energy_eV_per_atom": 4.45, "band_gap_eV": 0.0, "states_at_fermi_level_per_eV_per_atom": 0.18, "unenhanced_sommerfeld_coefficient_mJ_per_K2_per_mol_of_atoms": 0.42, "density_g_per_cm3": 5.52, "volume_Å3_per_atom": 14.25, "magnetic_order": "none", "dimensions_of_bonding": 3, "is_polar": false, "nearest_neighbours_Å": {"Cu–P": 2.27, "Ti–P": 2.57}, "neighbours": {"Ti": "6 P at 2.57 Å and 6 Cu at 3.06 Å [TiP₆ octahedron]", "Cu": "4 P (3 at 2.27 and 1 at 2.38 Å), 3 Cu at 2.68 Å and 3 Ti at 3.06 Å [CuP₄ tetrahedron]", "P": "4 Cu (3 at 2.27 and 1 at 2.38 Å) and 3 Ti at 2.57 Å"}, "shortest_distances_of_other_pairs_Å": {"Ti–Ti": 3.7}, "lowest_mixture_of_other_formulas": [{"formula": "Cu2P", "space_group": "Fm-3m", "share_of_atoms": 0.6, "formation_energy_eV_per_atom": -0.123, "structure_is_from": "Alexandria"}, {"formula": "TiP", "space_group": "P6_3/mmc", "share_of_atoms": 0.4, "formation_energy_eV_per_atom": -1.314, "structure_is_from": "the Materials Project"}], "energy_above_that_mixture_meV_per_atom": -4}, "notes_on_the_results": {"notes": ["Through its 6 P, Ti shares edges with 6 Ti and 6 Cu, and corners with 12 Cu. Through its 4 P, Cu shares edges with 3 Ti and 3 Cu, and corners with 6 Ti and 6 Cu (Cu–P–Cu 109°).", "The relaxed crystal is itself among the listed phases, one built by analogy with a form of HfCu₂P₂.", "No lower state came from starting with parallel spins.", "It has no gap, as the valence and conduction bands overlap, by at least 0.45 eV."]}, "run_times": {"relaxation_and_ground_state": ["The learned potential PET-MAD, first guess at the structure, which DFT may not use (5 atoms): 9 s on 4 vCPUs (AMD EPYC).", "r²SCAN single point, 5 runs (5 atoms): from 7 s (450 k-points, spin-polarised, light settings) to 12 s (1,521 k-points) on 4 vCPUs (AMD EPYC), summing to 45 s.", "r²SCAN relaxation (5 atoms, 600 k-points, 5 steps): 16 s on 4 vCPUs (AMD EPYC).", "r²SCAN single point with band energies, 3 runs (5 atoms, 756 k-points): from 5 s (bands at 23 k-points) to 10 s (bands at 333 k-points) on 4 vCPUs (AMD EPYC), summing to 24 s.", "r²SCAN single point with band energies (5 atoms, 756 k-points, bands at 1,122 k-points): 8 s on 16 vCPUs (AMD EPYC).", "Together these used 8.4 vCPU-minutes."]}}